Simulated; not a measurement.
{"formula": "ZnIn2Cl4", "space_group": "P2_1", "property": "relaxed structure and formation energy", "method": {"name": "r²SCAN+rVV10", "program": "dft"}, "notes": ["A learned potential took the relaxation's first steps, and DFT finished it. No distortion of lower symmetry was looked for, except any that an order of spins or orbitals brings, so the crystal may be unstable against one.", "The hull is built from a list of measured and predicted phases of these elements, in the same method. Most of those were relaxed by a learned potential and then loosely by DFT, which in a few left the potential's cell as it was.", "A label such as In1 counts that element's sites, in the structure's order.", "The formation energy is relative to hcp Zn, fcc In and Cl₂ molecules.", "The gap of a halide in r²SCAN+rVV10 is typically 25 to 35% too narrow, by our tests."], "caution": "Some of these results are doubtful; see the notes after them.", "structure": {"cell": {"a": 6.472, "b": 6.9, "c": 9.018, "beta": 106.51}, "sites": [["Zn", "2a", 0.0609, 0, 0.2767], ["In", "2a", 0.2499, 1.014, 0.9189], ["In", "2a", 0.3416, 0.5199, 0.4941], ["Cl", "2a", 0.1291, 0.9744, 0.5382], ["Cl", "2a", 0.2083, 0.7422, 0.189], ["Cl", "2a", 0.215, 0.261, 0.2028], ["Cl", "2a", 0.2968, 0.4983, 0.832]], "relaxed_in": "r²SCAN+rVV10", "before_relaxation": {"source": "a guess, made by putting other elements into another crystal's structure, and relaxing or resizing it with learned potentials", "space_group": "P2_1", "cell": {"a": 6.789, "b": 7.222, "c": 9.474, "beta": 110.68}, "sites": [["Zn", "2a", 0.0601, 0, 0.276], ["In", "2a", 0.211, 0.9442, 0.9132], ["In", "2a", 0.3338, 0.5644, 0.5225], ["Cl", "2a", 0.1288, 0.9452, 0.5283], ["Cl", "2a", 0.1873, 0.7529, 0.1876], ["Cl", "2a", 0.2177, 0.2576, 0.2302], ["Cl", "2a", 0.2924, 0.5431, 0.8364]]}}, "values": {"formation_energy_eV_per_atom": -1.181, "energy_above_hull_meV_per_atom": 7, "cohesive_energy_eV_per_atom": 2.93, "band_gap_eV": 2.86, "gap_is_direct": false, "least_direct_gap_eV": 2.91, "density_g_per_cm3": 3.76, "volume_Å3_per_atom": 27.58, "magnetic_order": "none", "dimensions_of_bonding": 3, "is_polar": true, "nearest_neighbours_Å": {"Zn–Cl": 2.24, "In–Cl": 2.99}, "neighbours": {"Zn": "4 Cl at 2.24 to 2.28 Å [ZnCl₄ tetrahedron, angles 105 to 113°]", "In1": "8 Cl at 3.14 to 3.67 Å [2 more Cl at 4.20 to 4.29 Å]", "In2": "6 Cl at 2.99 to 3.53 Å [1 more Cl at 3.74 Å]", "Cl1 and Cl4": "1 Zn at 2.24 to 2.28 Å and 4 In at 2.99 to 3.67 Å", "Cl2 and Cl3": "1 Zn at 2.25 to 2.26 Å and 3 In at 3.05 to 3.38 Å"}, "shortest_distances_of_other_pairs_Å": {"Zn–In": 3.76, "In–In": 4.0}, "lowest_mixture_of_other_formulas": [{"formula": "In7Cl9", "space_group": "Pa-3", "share_of_atoms": 0.508, "formation_energy_eV_per_atom": -1.137, "structure_is_from": "the Materials Project"}, {"formula": "ZnCl2", "space_group": "P4_2/nmc", "share_of_atoms": 0.429, "formation_energy_eV_per_atom": -1.424, "structure_is_from": "the Materials Project"}, {"formula": "In", "share_of_atoms": 0.064}], "energy_above_that_mixture_meV_per_atom": 7}, "notes_on_the_results": {"notes": ["The crystal's relaxation moved far from the starting structure.", "Through its 4 Cl, Zn shares edges with 5 In, and corners with 4 In. Through its 8 Cl, In1 shares a face with 1 In, edges with 3 Zn and 5 In, and corners with 2 Zn and 7 In. Through its 6 Cl, In2 shares a face with 1 In, edges with 2 Zn and 1 In, and corners with 2 Zn and 11 In (In–Cl–In 69 to 165°).", "Learned potentials relaxed some other structures of this formula and put them higher, and DFT didn't calculate them, so one may still be lower.", "No moments survive from a start with parallel spins.", "The band gap is indirect, from a point near k = (0.43, 0.03, −0.4) to a point near k = (0.5, 0.25, −0.5). At their nearest, the two edges' k-points lie 0.21 Å⁻¹ apart. The least direct gap lies at a point near k = (0.47, 0.21, −0.44). Here k is in the reciprocal axes of the conventional cell."], "on_the_method": {"known_error": "On compounds with a large volume per atom in our tests, it missed measured formation enthalpies by 0.06 eV per atom and volumes by 1.7% on average. Its competing phases and elements may have used any of our builds. Put on one zero, their energies agreed within 0.13 meV per atom in nine of ten, but about one magnetic run in fifty ended in another state."}}, "run_times": {"relaxation_and_ground_state": ["The learned potential PET-MAD, first guess at the structure, which DFT may not use (14 atoms): 15 s on 4 vCPUs (AMD EPYC).", "r²SCAN+rVV10 single point (14 atoms, 24 k-points, spin-polarised): 23 s on 4 vCPUs (Intel Xeon).", "r²SCAN+rVV10 relaxation, 2 runs (14 atoms): 15 s (96 k-points, 2 steps) and 26 s (24 k-points, 14 steps) on 16 vCPUs (Intel Xeon).", "r²SCAN+rVV10 single point with band energies, 3 runs (14 atoms, 24 k-points): from 11 s (bands at 34 k-points) to 17 s (bands at 44 k-points) on 16 vCPUs (Intel Xeon), summing to 44 s.", "r²SCAN+rVV10 single point with band energies (14 atoms, 24 k-points, bands at 17 k-points): 19 s on 4 vCPUs (Intel Xeon).", "Together these used 26 vCPU-minutes."]}}